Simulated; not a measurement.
{"formula": "AcAgTeSe", "space_group": "R-3m", "property": "refractive index and optical absorption", "method": {"name": "r²SCAN+rVV10 by independent particles, moved to HSE06's gap, without excitons, local fields, phonons or spin–orbit coupling", "program": "dft", "known_error": "In our tests on 54 crystals with direct gaps over 1.2 eV, it missed the refractive index measured below the gap by 3% on average, while Abbe numbers were about a quarter too high, and absorption near the edge was often only half the measured."}, "notes": ["If p, d or f levels of Te form a band edge, spin–orbit coupling mixes them, which can brighten a weak or forbidden transition, though not one that parity forbids, and can shrink the spread between polarisations.", "The onsets share the error of HSE06's gap. In our tests on 80 compounds of Cu or Ag, HSE06 missed the measured gap by 0.35 eV on average, and was usually too narrow.", "Coordinates of k are in the reciprocal axes of the conventional cell.", "The remaining notes are on the crystal's structure and ground state.", "r²SCAN+rVV10 puts Cu's and Ag's filled d levels too high, so such a compound's gap is typically 0.6 to 1.1 eV too narrow, and can close.", "With spin–orbit coupling a gap in r²SCAN+rVV10 is usually too narrow, so it needn't be nearer the real one than the gap without."], "caution": "Some of these results are doubtful; see the notes after them.", "structure": {"cell": {"a": 4.899, "c": 35.974}, "sites": [["Ag", "6c", 0, 0, 0.1972], ["Ac", "6c", 0, 0, 0.3913], ["Te", "6c", 0, 0, 0.1163], ["Se", "6c", 0, 0, 0.3028]], "relaxed_in": "r²SCAN+rVV10", "starting_structure": "a calculated one from the Alexandria database"}, "values": {"refractive_index_at_long_wavelengths": 2.72, "electronic_permittivity": 7.38, "refractive_index_at_589_nm": 3.04, "refractive_index_at_589_nm_by_polarisation": {"across c": 3.11, "along c": 2.91}, "birefringence_at_long_wavelengths": 0.093, "birefringence_at_589_nm": 0.194, "abbe_number": null, "onset_of_direct_absorption_at_1_per_μm_eV": 2.38, "onset_above_band_gap_eV": 0.41, "onset_of_direct_absorption_at_10_per_μm_eV": 2.85, "direct_absorption_at_589_nm_per_μm": 0.32, "efficiency_of_an_ideal_solar_cell_0.5_μm_thick_by_direct_absorption_percent": 15.2}, "ground_state": {"method": "r²SCAN+rVV10", "program": "dft", "energy_above_hull_meV_per_atom": 59, "magnetic_order": "none"}, "notes_on_the_results": {"notes": ["Every transition is moved up by 0.49 eV, which makes the least direct gap 2.04 eV, as in HSE06. The band gap in HSE06 is 1.97 eV, and without phonons nothing is absorbed between the two.", "The transition across r²SCAN+rVV10's least direct gap, at the zone-boundary point k = (0, 0, 1.5), is forbidden or nearly so: its Kane energy 2|p|²/m is under 0.01 eV. The first transition at that point whose mean Kane energy is 1 eV or more lies 0.37 eV higher.", "Direct absorption that is under 1 per μm, but can still matter in a thick piece, begins at the least direct gap of 2.04 eV.", "Some polarisation reaches 1 per μm at 2.33 eV, and at 2.45 eV all of them do, a spread of 0.13 eV. By axis, it is first reached at 2.33 eV across c and 2.45 eV along c.", "Up to 9 eV, the mean ε₂, smoothed by 0.1 eV, has peaks of 11 at 4.3 eV and 12 at 5.5 eV.", "Light of 589 nm lies above the direct gap, so the index there is the real part of a complex one, which we haven't tested and which can change fast with the wavelength. The mean index rises by 0.3510 from 656 to 486 nm, for an Abbe number of 5.8, which doesn't count, since the crystal absorbs at or near those wavelengths.", "Sunlight (AM1.5G) offers 15.3 mA/cm² above the band gap of 1.97 eV, of which a film 500 nm thick on a mirror, with no reflection at its front, absorbs 10.0 by direct transitions. With only the radiative loss of a perfect absorber with that gap, a film's efficiency would be 15.2%.", "Spin–orbit coupling, which is left out, narrows the least direct gap by 0.26 eV, and may move the onsets by as much. The absorption at 589 nm could then be much stronger."]}, "run_times": {"this_property": ["HSE06 single point with band energies (8 atoms, 100 k-points, bands at 4 k-points): 80 s on 32 vCPUs (Intel Xeon).", "r²SCAN+rVV10 single point with independent-particle optics, 2 runs (8 atoms, 100 k-points): 20 s (1 k-point for the optics, 40 empty bands) and 3.5 min (68 empty bands, k·p interpolation between the k-points) on 4 vCPUs (AMD EPYC).", "Together these used 58 vCPU-minutes."]}}